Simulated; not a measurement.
{"film": "amorphous Ga–Zn oxide (Ga:Zn = 5:1)", "defect": "an added O₂ molecule", "series": "O₂ molecules in amorphous Ga–Zn oxide (Ga:Zn = 5:1), from site to site", "method": "Plane-wave PAW DFT in our DFT code, at the one k-point (¼, ¼, ¼) and at the film's own fixed lattice. r²SCAN found the structures, with the middle of a smooth cutoff at 330 eV in the searches and then at 540 eV. HSE06, DD-PBE0 and HISS are single points at those structures, at 510 eV. DD-PBE0 has 1/ε∞ = 0.309 of exact exchange, by the film's calculated ε∞, and HISS is a double range-separated hybrid. An even number of electrons was relaxed without spin, and then tested for a lower magnetic state in r²SCAN, but not in the hybrids. \"HSE06, relaxed\" is no single point, but has each structure converged again in HSE06. At each charge DFT relaxed starting structures about the site. Where a first round of those gave a form of the wanted sort, with an even number of electrons, a learned potential proposed more. The lowest form of that sort was taken, which needn't be the lowest in the cell. Where hops were searched, it then settled, step by step, into any lower minimum that it reaches with its charge kept, either over less than 0.2 eV or, if that minimum is no hop away, by a way no higher than its lowest hop. The film wasn't annealed about it. The two added O stay bonded: as a molecule at 0, a superoxide at −1 and a peroxide at −2. Unlike other even forms, the molecule was relaxed with spin, as a triplet, and has to keep at least 1.4 of its spin of 2 on its own atoms. Two separate added O may lie lower, and so may the charge −4, as two oxide ions. The first starts lay within about 3.5 Å of the chosen O, and were followed wherever they relaxed to. No dispersion correction was added, which would lower a molecule's energy in the film. Its turning and rattling are treated as harmonic vibrations, which is crude in a wide void. A formation energy has the Fermi level at the same method's conduction edge, counts O from ½O₂ at rest, and has Kumagai and Oba's correction for a charge's images. A level (q/q′) is the Fermi level at which those charges' lowest forms tie. Unless they say otherwise, levels are counted from the same method's conduction edge in the perfect cell, with its atoms at rest, so a positive one is in the band. The valence edge is that cell's highest filled level, and a level under it means that the holes would rather be in the band. Two charges' forms may lie at different places, and what is calculated from both then includes the energy of that move. The edges are from a 2×2×2 mesh through Γ. Electrons that spread over more than a quarter of the atoms are the band's, and give no value. Atoms' charges and spins, lengths and harmonic wavenumbers are r²SCAN's, the last with all but the defect's own atoms held. A free energy adds the ideal gases, those atoms' modes and an O₂'s spin states, less the chosen O's three modes for each O of the film that those atoms include or replace, and no other change in the film's vibrations or edges. To see whether the glass itself had relaxed, each of r²SCAN's forms was undone and relaxed, which can miss a gain. A form one hop away wasn't, and may include one. It's the end of a hop that was recorded, and others may end lower. In, Ga and Zn count as bonded to O, F or N within 2.65, 2.35 and 2.5 Å, and to Cl within 0.35 more. Two anions are bonded within 2.1 Å, or 2.3 with Cl. A metal's count of O leaves out an added O₂. Its bond to O is broken or made if it passes that length by 0.15 Å on both sides. Coordinates are in Å from the middle of the defect's anions, or from the O that has most of a lone hole, as are a form's distances to the chosen site and to other forms. The film's change leaves out any atom that is added or taken out, with its bonds.", "film's_making": "The film is modelled by 8 cubic, periodic and stoichiometric cells of 174 atoms, with no surface and no hydrogen of their own. A learned potential cooled each from a melt, at 10 K/ps from 1,900 to 700 K, at no pressure. r²SCAN relaxed the cells to zero pressure, though a cube keeps a shear stress of about 1 GPa, and aged them: it put a vacancy (neutral, and +2) or a proton at each O, or a hydride beside each metal atom, relaxed, undid that and relaxed again, and kept any form that was over 0.04 eV lower with no O–O or metal–metal bond. A wider search can still find lower ones. A sputtered or ALD film isn't made so, and its structure may differ.", "known_errors": "At 30 sites of ten such defects in three compositions, r²SCAN's search was repeated with up to twice the starts and other random shakes. Of their 55 forms, 51 kept their energy within 0.05 eV. The other four differed by 0.3 to 0.5 eV (20 to 35% of r²SCAN's mean gap), two each way, so a search can miss a lower form. In cells four times as large, relaxed again in r²SCAN at the lower cutoff and with no new search, 55 formation energies moved by 0.13 eV, and 39 levels by 0.12 (root mean squares; both about 9% of that gap). Those of charged added O, of two holes and of two trapped electrons moved by up to 0.5. At the same structures, 16 r²SCAN levels differed in VASP by 0.04 eV, and 47 formation energies by 0.08 (root mean squares; 3 and 6% of that gap). From each method's conduction edge, 27 two-electron levels of added O, and of N, F or Cl in an O's place, lay on average 0.60 eV higher in r²SCAN than in the RPA with G₀W₀'s edge, and 0.42 higher in HSE06 (20 and 14% of G₀W₀'s gap). DD-PBE0's and HISS's differed from the RPA's by 2 and 4% of it (root mean squares).", "lab_check": "No energy or level of this defect in an amorphous film was compared with a measurement, so those and their trends with composition are unchecked. We found no sound measured energy of a peroxide of In, Ga or Zn. In crystals, the enthalpies of making Li₂O₂, SrO₂ and BaO₂ from their metals' oxides and O₂ were compared with measured ones, at 298 K and with r²SCAN's harmonic modes. HSE06's were too high by 0.29 eV for each added O (a root mean square; 49% of their size), which misses our bar of 0.2 eV, DD-PBE0's by 49%, HISS's by 41% and r²SCAN's by 27%. HSE06's changes between metals were off by 17% of the measured changes, within our bar of 50%. HSE06's gap of amorphous InGaZnO₄ is 21% under measured ones, and DD-PBE0's and HISS's are 8 to 9% over.", "cell": {"atoms": "Ga60 Zn12 O102", "side_Å": 12.8, "film's_density_g/cm³": 5.2}, "site": "cell 8, site 109, an O that was chosen beside its cell's widest void", "cell's_gap_eV": {"r²SCAN": 2.38, "HSE06": 3.63, "DD-PBE0": 4.95, "HISS": 4.63, "HSE06, relaxed": 3.66}, "calculated_static_permittivity_in_the_correction": 11.0, "charges": [{"charge": "0", "starting_structures": "28", "it_is": "a triplet O₂ molecule", "bonds": ["O–O at 1.209 Å"], "its_anions": [{"atom": "O", "its_metals_(and_how_many_O_each_has)": "none", "Bader_charge_e": -0.08, "spin": 0.89}, {"atom": "O", "its_metals_(and_how_many_O_each_has)": "none", "Bader_charge_e": -0.03, "spin": 0.93}], "from_the_chosen_site_Å": 2.6, "film's_change": {"furthest_move": "O by 0.72 Å", "move_over_0.5_Å": "2 O", "bonds_broken": "1 Ga–O and 1 Zn–O", "bonds_made": "1 Zn–O"}, "its_own_atoms'_wavenumbers_cm⁻¹": [1549, 231, 222, 169, 146, 122], "formation_energy_eV": {"r²SCAN": 0.6, "HSE06": 1.06, "DD-PBE0": 1.03, "HISS": 0.96, "HSE06, relaxed": 1.04}, "to_add_for_a_free_energy_eV": {"against": "0.2 bar of O₂", "100 °C": 0.66}}, {"charge": "−1", "starting_structures": "14", "it_is": "a superoxide ion", "bonds": ["O–O at 1.323 Å"], "its_anions": [{"atom": "O", "its_metals_(and_how_many_O_each_has)": "Ga at 2.09 Å (5 O)", "Bader_charge_e": -0.45, "spin": 0.41}, {"atom": "O", "its_metals_(and_how_many_O_each_has)": "Ga at 2.20 Å (5 O)", "Bader_charge_e": -0.35, "spin": 0.51}], "from_the_chosen_site_Å": 2.6, "film's_change": {"furthest_move": "O by 0.37 Å", "bonds_made": "1 Ga–O"}, "atoms_within_3.5_Å_xyz": "O 0.12 0.43 -0.49; O -0.12 -0.43 0.49; Ga 2.09 1.04 -0.85; Ga 1.34 -1.98 1.05; O 2.66 -0.43 0.27; O -2.65 0.31 -0.56; O 1.73 2.06 0.80; O 0.73 -2.67 -0.56; O -1.14 2.02 1.91; Ga 0.09 2.89 0.83; Ga -2.63 1.51 0.86; O -0.06 -1.33 -2.88; O 1.57 -0.96 2.61; Ga -2.17 0.93 -2.25; O 2.14 -0.22 -2.46; Zn 2.49 0.72 2.00; Ga 1.66 -2.09 -2.02; O -0.56 1.42 -2.99; O -1.00 3.15 -0.72; Ga -3.00 -1.55 -0.53", "its_own_atoms'_wavenumbers_cm⁻¹": [1179, 433, 293, 241, 204, 185], "highest_filled_Kohn–Sham_level,_where_it's_over_the_valence_edge_and_lies_at_the_defect,_from_the_conduction_edge_eV": {"r²SCAN": -1.11, "HSE06": -2.39, "DD-PBE0": -3.74, "HISS": -3.52, "HSE06, relaxed": -2.19}, "formation_energy_eV": {"r²SCAN": -0.21, "HSE06": -0.02, "DD-PBE0": -0.57, "HISS": -0.49, "HSE06, relaxed": -0.04}, "of_which_the_images'_correction_in_r²SCAN_eV": 0.12, "to_add_for_a_free_energy_eV": {"against": "0.2 bar of O₂", "100 °C": 0.71}}, {"charge": "−2", "starting_structures": "40", "it_is": "a peroxide ion", "bonds": ["O–O at 1.470 Å"], "its_anions": [{"atom": "O", "its_metals_(and_how_many_O_each_has)": "Ga at 1.96 Å (4 O), Ga at 2.34 Å (4 O)", "Bader_charge_e": -0.7}, {"atom": "O", "its_metals_(and_how_many_O_each_has)": "Ga at 1.97 Å (4 O), Ga at 2.02 Å (4 O)", "Bader_charge_e": -0.72}], "from_the_chosen_site_Å": 3.39, "film's_change": {"furthest_move": "Ga by 0.64 Å", "move_over_0.5_Å": "1 Ga and 1 O", "bonds_broken": "1 Ga–O"}, "its_own_atoms'_wavenumbers_cm⁻¹": [889, 567, 420, 369, 334, 226], "highest_filled_Kohn–Sham_level,_where_it's_over_the_valence_edge_and_lies_at_the_defect,_from_the_conduction_edge_eV": {"r²SCAN": -1.07, "HSE06": -2.31, "DD-PBE0": -3.65, "HISS": -3.42, "HSE06, relaxed": -2.15}, "formation_energy_eV": {"r²SCAN": -0.57, "HSE06": -0.61, "DD-PBE0": -1.68, "HISS": -1.45, "HSE06, relaxed": -0.66}, "of_which_the_images'_correction_in_r²SCAN_eV": 0.53, "to_add_for_a_free_energy_eV": {"against": "0.2 bar of O₂", "100 °C": 0.78}}], "between_the_charges'_forms_in_r²SCAN_Å": {"0 and −1": 0.2, "0 and −2": 0.8, "−1 and −2": 0.8}, "levels_from_the_conduction_edge_eV": {"(0/−2)": {"r²SCAN": -0.59, "HSE06": -0.83, "DD-PBE0": -1.35, "HISS": -1.2, "HSE06, relaxed": -0.85}, "(0/−1)": {"r²SCAN": -0.82, "HSE06": -1.07, "DD-PBE0": -1.6, "HISS": -1.46, "HSE06, relaxed": -1.08}, "(−1/−2)": {"r²SCAN": -0.36, "HSE06": -0.59, "DD-PBE0": -1.11, "HISS": -0.95, "HSE06, relaxed": -0.62}}, "correlation_energy_U,_the_second_electron's_level_less_the_first's_eV": {"r²SCAN": 0.46, "HSE06": 0.48, "DD-PBE0": 0.49, "HISS": 0.5, "HSE06, relaxed": 0.47}, "stablest_of_these_charges_at_the_conduction_edge,_before_any_hop": {"r²SCAN": "−2", "HSE06": "−2", "DD-PBE0": "−2", "HISS": "−2", "HSE06, relaxed": "−2"}, "those_methods_agree_on_it": true, "note_on_the_runs": "A run of rough relaxations has up to four, with the time of all and the steps of the longest.", "run_times": ["rough r²SCAN relaxations of a search, in our DFT code, 7 runs (176 atoms): 598 to 1,817 s each on 8 vCPUs (AMD EPYC, Intel Xeon).", "rough r²SCAN relaxations of a search, in our DFT code, 28 runs (174 to 176 atoms): 65 to 4,268 s each on 4 vCPUs (AMD EPYC, Intel Xeon).", "relaxations with a learned potential, and not DFT, 2 runs (176 atoms): 6 to 9 s each on one shared H100.", "r²SCAN relaxation and single point, in our DFT code (176 atoms): 1,968 s on 16 vCPUs (Intel Xeon).", "single points in HSE06, DD-PBE0, HISS, with the search for lower states, in our DFT code, 4 runs (174 to 176 atoms): 38 to 224 s each on one H100.", "HSE06 relaxation and single point, in our DFT code, 4 runs (174 to 176 atoms): 22 to 63 s each on one H100.", "r²SCAN force constants by finite differences, in our DFT code, 4 runs (174 to 176 atoms): 252 to 2,877 s each on 8 vCPUs (AMD EPYC, Intel Xeon).", "r²SCAN relaxation and single point, in our DFT code, 4 runs (174 to 176 atoms): 141 to 519 s each on 8 vCPUs (AMD EPYC).", "the molecule O₂ in each method, in our DFT code (2 atoms): 44 s on one H200.", "single points in r²SCAN, HSE06, DD-PBE0, HISS, with the search for lower states, in our DFT code (174 atoms): 127 s on one H100.", "single points in HSE06, with the search for lower states, in our DFT code (174 atoms): 49 s on one H100."]}